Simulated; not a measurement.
{"material": "Ni₂In₃ on Si(001)", "family": "metallic compounds on silicon and germanium", "design": {"semiconductor": "Si", "face": "(001)", "contact": "Ni2In3"}, "name": "Ni₂In₃ on Si(001)", "semiconductor": "Si", "semiconductor_face": "(001)", "contact": "Ni2In3", "contact_structure": "relaxed from COD 1538148", "contact_space_group": "P-3m1", "spin": "none, so any magnetic order is left out", "terminating_element": null, "segregated_element": null, "method": "Periodic cells of alternating semiconductor and contact, each with two interfaces and its own orientation of the contact, which takes the strain. The learned potential PET-MAD chose each cell's endings and arrangement. Our DFT code then relaxed all but the semiconductor's middle in r²SCAN (PAW, 480 eV). A barrier joins r²SCAN's Fermi level to the bulk's HSE06 band edges through the electrostatic potential in that middle, with spin–orbit coupling in the valence edge. It and the interface energy are means of the cell's two interfaces. The interface energy is against the bulk semiconductor and the strained contact, whose strain energy is the learned potential's, at the chemical potentials given, and against the pure element for any added atoms. A relaxation has settled once its forces are under 0.12 eV/Å and the next step promises under 0.03 eV, or once they are under 0.35 eV/Å and two steps have gained under 0.03 eV.", "check_against_measurements": {"summary": "This method failed its comparison with measurements on such contacts. Against published barriers of 12 compound contacts on Si and Ge, half of them sputtered nitrides and most with one reading, it was 0.30 eV off (root mean square). The difference between two contacts was 0.36 eV off, which is worse than the 0.26 eV of predicting none, and had the right sign in only 7 of 18 pairs that differ by 0.2 eV or more. Three of the nitrides, including the worst miss, had an amorphous layer at the interface, which the calculation lacks, but it fails without them too. SiGe and interface energies are unchecked. So these values are this method's, and aren't known to be a real contact's.", "properties": {}}, "notes": ["every interface is clean and at 0 K; the search lets the outer 3 to 4 Å of each crystal mix, which for a reactive metal can take up most or all of the contact, as that may be only 11 Å thick", "the search is short and can miss the lowest arrangement, and the barriers have no image lowering or band bending", "the k-mesh is shifted to leave out the zone's centre, so states at a band's very edge aren't sampled; a negative barrier means that the Fermi level lies in the band, and its size is rough", "VASP supplied the band edges' small steps from the k-mesh to the true extrema, and the spin–orbit shift"], "caution": "Some of these results are doubtful; see the notes after them.", "electron_barrier_eV": 0.59, "hole_barrier_eV": 0.53, "hse06_band_gap_eV": 1.12, "interface_energy_J_per_m2": 0.64, "values_are": "means over the cells", "cells_without_a_result": 0, "barrier_standard_error_eV": 0.08, "barrier_standard_error_is": "from the 0.14 eV by which such a contact's cells usually scatter", "chemical_potentials_against_the_elements_eV": {"Si": 0.0, "Ni": -0.28, "In": -0.19}, "cells": [{"contact_face": "(0001)", "contact_strains_percent": [1.3, 0.2], "area_angstrom2": 118.4, "formula": "In49Ni44Si144", "electron_barrier_eV": 0.53, "hole_barrier_eV": 0.59, "interface_energy_J_per_m2": 0.71, "k_mesh": [4, 2, 1], "largest_force_eV_per_angstrom": 0.091, "relaxation_settled": true, "thickest_mixed_layer_angstrom": 1.7, "contact_atoms": 93, "contact_atoms_over_3.6_angstrom_from_the_semiconductors": 49, "structure_from_the_learned_potential": {"lattice_angstrom": [[-7.693, 0.0, 0.0], [-3.846, -15.386, 0.0], [4.347, 7.097, 36.913]], "species": ["In", "In", "In", "In", "In", "In", "In", "Ni", "Ni", "Ni", "Ni", "Ni", "Ni", "In", "In", "In", "In", "Ni", "In", "In", "In", "Ni", "Ni", "Ni", "Ni", "Ni", "Si", "Si", "Si", "Si", "Si", "Si", "Si", "Si", "Ni", "Ni", "Si", "Si", "Si", "Si", "Si", "Si", "Si", "Si", "Ni", "Si", "Si", "Si", "Si", "Si", "Si", "Si", "Si", "Si", "Si", "Si", "Si", "Si", "Si", "Si", "Si", "Si", "Si", "Si", "Si", "Si", "Si", "Si", "Si", "Si", "Si", "Si", "Si", "Si", "Si", "Si", "Si", "Si", "Si", "Si", "Si", "Si", "Si", "Si", "Si", "Si", "Si", "Si", "Si", "Si", "Si", "Si", "Si", "Si", "Si", "Si", "Si", "Si", "Si", "Si", "Si", "Si", "Si", "Si", "Si", "Si", "Si", "Si", "Si", "Si", "Si", "Si", "Si", "Si", "Si", "Si", "Si", "Si", "Si", "Si", "Si", "Si", "Si", "Si", "Si", "Si", "Si", "Si", "Si", "Si", "Si", "Si", "Si", "Si", "Si", "Si", "Si", "Si", "Si", "Si", "Si", "Si", "Si", "Si", "Si", "Si", "Si", "Si", "Si", "Si", "Si", "Si", "Si", "Si", "Si", "Si", "Si", "Si", "Si", "Si", "Si", "Si", "Si", "Si", "Si", "Ni", "Si", "Si", "Si", "Si", "Si", "Si", "Si", "Si", "Ni", "Ni", "Ni", "Ni", "Ni", "Ni", "Ni", "In", "In", "Ni", "In", "In", "In", "In", "In", "Ni", "Ni", "Ni", "Ni", "Ni", "Ni", "In", "In", "In", "In", "In", "In", "In", "In", "In", "In", "In", "In", "In", "In", "Ni", "Ni", "Ni", "Ni", "Ni", "Ni", "Ni", "In", "In", "In", "In", "In", "In", "In", "Ni", "Ni", "Ni", "Ni", "Ni", "Ni", "Ni", "In", "In", "In", "In", "In", "In", "In"], "cartesian_positions_angstrom": [[-8.223, -6.403, -16.458], [-4.432, -12.84, -16.456], [-4.503, -8.493, -16.463], [-8.199, -10.679, -16.432], [-4.394, -4.083, -16.376], [-8.277, -15.124, -16.35], [-0.642, -1.887, -16.249], [-9.568, -12.799, -15.303], [-5.713, -6.322, -15.309], [-1.896, -4.235, -15.269], [-5.688, -10.73, -15.277], [-9.363, -8.494, -15.24], [-5.795, -15.065, -15.155], [-3.168, -10.479, -14.824], [-7.05, -4.136, -14.786], [-10.974, -14.959, -14.704], [-3.171, -6.493, -14.737], [-5.683, -1.868, -14.71], [-6.966, -12.825, -14.596], [-6.824, -8.584, -14.534], [-3.068, -2.049, -14.427], [-8.379, -6.333, -13.8], [-8.426, -14.775, -13.76], [-4.329, -12.46, -13.797], [-4.502, -4.471, -13.737], [-8.572, -10.613, -13.708], [-9.583, -12.648, -13.083], [-1.834, -4.327, -13.04], [-5.643, -6.53, -13.061], [-1.994, -0.08, -12.94], [-9.456, -8.316, -12.967], [-5.726, -10.822, -12.886], [-5.875, -0.762, -12.582], [-5.82, -3.079, -12.578], [-5.742, -8.672, -11.968], [-1.966, -2.304, -11.874], [-3.738, -7.601, -11.774], [-7.57, -7.233, -11.759], [-7.714, -11.473, -11.686], [-3.672, -11.841, -11.678], [-3.743, -3.912, -11.58], [-7.723, -15.262, -11.544], [-0.141, -0.102, -11.465], [-7.768, -3.723, -11.454], [-9.606, -10.045, -11.326], [-4.071, -9.693, -10.593], [-7.534, -9.414, -10.457], [-3.799, -1.886, -10.241], [-7.717, -13.356, -10.211], [-3.756, -5.807, -10.2], [-3.88, -13.546, -10.131], [-7.658, -5.628, -10.104], [-7.821, -1.905, -10.009], [-9.599, -9.582, -9.043], [-5.752, -9.658, -8.905], [-5.75, -1.932, -8.852], [-5.694, -5.778, -8.844], [-5.814, -13.45, -8.822], [-9.621, -13.451, -8.833], [-1.895, -5.743, -8.794], [-2.017, -1.907, -8.691], [-9.612, -7.73, -7.554], [-9.617, -11.474, -7.557], [-5.739, -7.724, -7.522], [-5.754, 0.003, -7.483], [-5.74, -3.853, -7.481], [-5.778, -11.534, -7.478], [-5.804, -15.341, -7.421], [-1.941, -3.856, -7.409], [-3.867, 0.006, -6.088], [-7.713, -11.526, -6.138], [-7.686, -7.714, -6.159], [0.004, 0.003, -6.121], [-3.832, -11.522, -6.141], [-3.825, -7.706, -6.143], [-3.857, -3.849, -6.085], [-7.673, -3.846, -6.116], [-7.693, -13.462, -4.76], [-7.693, -9.616, -4.76], [-7.693, -5.77, -4.76], [-3.846, -13.462, -4.76], [-3.846, -9.616, -4.76], [-3.846, -5.77, -4.76], [-3.846, -1.923, -4.76], [-7.693, -1.923, -4.76], [-1.923, -1.923, -3.4], [-5.77, -13.462, -3.4], [-5.77, -9.616, -3.4], [-5.77, -1.923, -3.4], [-9.616, -13.462, -3.4], [-9.616, -9.616, -3.4], [-1.923, -5.77, -3.4], [-5.77, -5.77, -3.4], [-1.923, 0.0, -2.04], [-5.77, -11.539, -2.04], [-5.77, -7.693, -2.04], [-5.77, 0.0, -2.04], [-9.616, -11.539, -2.04], [-9.616, -7.693, -2.04], [-1.923, -3.846, -2.04], [-5.77, -3.846, -2.04], [-7.693, -3.846, -0.68], [0.0, 0.0, -0.68], [-3.846, -11.539, -0.68], [-3.846, -3.846, -0.68], [-3.846, 0.0, -0.68], [-7.693, -11.539, -0.68], [-7.693, -7.693, -0.68], [-3.846, -7.693, -0.68], [-7.693, -1.923, 0.68], [-3.846, -13.462, 0.68], [-3.846, -9.616, 0.68], [-3.846, -1.923, 0.68], [-7.693, -13.462, 0.68], [-7.693, -9.616, 0.68], [-7.693, -5.77, 0.68], [-3.846, -5.77, 0.68], [-5.77, -5.77, 2.04], [-5.77, -1.923, 2.04], [-9.616, -13.462, 2.04], [-1.923, -5.77, 2.04], [-1.923, -1.923, 2.04], [-5.77, -13.462, 2.04], [-5.77, -9.616, 2.04], [-9.616, -9.616, 2.04], [-5.77, -3.846, 3.4], [-5.77, 0.0, 3.4], [-9.616, -11.539, 3.4], [-1.923, -3.846, 3.4], [-1.923, 0.0, 3.4], [-5.77, -11.539, 3.4], [-5.77, -7.693, 3.4], [-9.616, -7.693, 3.4], [-3.846, -7.693, 4.76], [-3.846, -3.846, 4.76], [-3.846, 0.0, 4.76], [-7.693, -7.693, 4.76], [-7.693, -3.846, 4.76], [0.0, 0.0, 4.76], [-3.846, -11.539, 4.76], [-7.693, -11.539, 4.76], [-3.777, -5.775, 6.064], [-3.843, -1.922, 6.099], [-7.693, -13.451, 6.151], [-7.699, -5.781, 6.136], [-7.688, -1.919, 6.118], [-3.886, -13.443, 6.171], [-3.816, -9.625, 6.132], [-7.732, -9.631, 6.15], [-5.682, -5.7, 7.352], [-5.762, -9.468, 7.426], [-5.742, -1.964, 7.445], [-1.935, -1.893, 7.453], [-9.628, -13.56, 7.507], [-1.943, -5.897, 7.539], [-5.813, -13.226, 7.584], [-9.638, -9.8, 7.596], [-5.69, -7.521, 8.761], [-5.735, -3.871, 8.787], [-2.058, -3.91, 8.81], [-5.716, -0.135, 8.853], [-2.033, -7.886, 8.943], [-5.887, -11.144, 8.999], [-9.742, -11.813, 9.038], [-5.921, -14.95, 9.144], [-1.585, -1.715, 9.6], [-7.597, -6.917, 9.899], [-7.709, -4.592, 9.868], [-7.546, -0.528, 10.196], [-7.789, -10.472, 10.338], [-3.995, -8.118, 10.316], [-4.04, -12.26, 10.344], [-3.931, -4.176, 10.296], [-7.918, -14.474, 10.361], [-8.824, -8.34, 11.053], [-5.057, -10.274, 11.087], [-8.853, -12.384, 11.104], [-4.954, -14.272, 11.132], [-5.365, -0.918, 11.126], [-4.974, -6.108, 11.113], [-1.669, -3.669, 11.12], [-2.799, -1.376, 11.85], [-6.405, -3.383, 11.888], [-7.624, -5.729, 11.95], [-2.516, -6.005, 11.953], [-2.635, -10.258, 11.975], [-6.485, -12.374, 12.122], [-6.443, -8.104, 12.14], [-10.347, -14.379, 12.295], [-7.884, -1.3, 12.316], [-3.919, -3.688, 12.522], [-7.788, -10.228, 12.624], [-3.898, -8.089, 12.608], [-7.798, -14.547, 12.641], [-3.977, -12.293, 12.673], [-5.24, -5.766, 13.691], [-1.35, -3.578, 13.665], [-9.097, -8.097, 13.785], [-5.307, -14.652, 13.764], [-5.17, -1.396, 13.74], [-5.186, -10.211, 13.84], [-9.062, -12.284, 13.858], [-7.785, -5.824, 15.222], [-3.904, -3.626, 15.23], [-7.758, -1.395, 15.22], [-7.728, -10.179, 15.382], [-3.952, -7.986, 15.32], [-7.803, -14.55, 15.31], [-3.946, -12.416, 15.344], [-5.229, -5.808, 16.335], [-1.345, -3.62, 16.277], [-5.219, -1.405, 16.339], [-5.202, -10.183, 16.464], [-9.038, -7.982, 16.395], [-5.206, -14.594, 16.37], [-9.059, -12.377, 16.452], [-6.498, -7.985, 17.187], [-2.661, -5.805, 17.106], [-6.494, -3.614, 17.071], [-6.496, -12.387, 17.172], [-2.639, -10.181, 17.183], [-2.646, -1.411, 17.072], [-10.346, -14.588, 17.147], [-7.795, -5.794, 17.848], [-3.932, -3.597, 17.814], [-7.772, -1.416, 17.816], [-7.768, -10.183, 17.982], [-3.945, -8.009, 17.925], [-7.778, -14.606, 17.859], [-3.942, -12.362, 17.928], [-5.195, -5.775, 18.948], [-1.373, -3.597, 18.886], [-5.229, -1.442, 18.939], [-5.26, -10.194, 19.076], [-9.081, -7.984, 19.012], [-5.21, -14.578, 18.936], [-9.037, -12.415, 19.009]]}, "structure_relaxed_in_r2scan": {"lattice_angstrom": [[-7.693, 0.0, 0.0], [-3.846, -15.386, 0.0], [4.35, 7.109, 36.938]], "species": ["In", "In", "In", "In", "In", "In", "In", "Ni", "Ni", "Ni", "Ni", "Ni", "Ni", "In", "In", "In", "In", "Ni", "In", "In", "In", "Ni", "Ni", "Ni", "Ni", "Ni", "Si", "Si", "Si", "Si", "Si", "Si", "Si", "Si", "Ni", "Ni", "Si", "Si", "Si", "Si", "Si", "Si", "Si", "Si", "Ni", "Si", "Si", "Si", "Si", "Si", "Si", "Si", "Si", "Si", "Si", "Si", "Si", "Si", "Si", "Si", "Si", "Si", "Si", "Si", "Si", "Si", "Si", "Si", "Si", "Si", "Si", "Si", "Si", "Si", "Si", "Si", "Si", "Si", "Si", "Si", "Si", "Si", "Si", "Si", "Si", "Si", "Si", "Si", "Si", "Si", "Si", "Si", "Si", "Si", "Si", "Si", "Si", "Si", "Si", "Si", "Si", "Si", "Si", "Si", "Si", "Si", "Si", "Si", "Si", "Si", "Si", "Si", "Si", "Si", "Si", "Si", "Si", "Si", "Si", "Si", "Si", "Si", "Si", "Si", "Si", "Si", "Si", "Si", "Si", "Si", "Si", "Si", "Si", "Si", "Si", "Si", "Si", "Si", "Si", "Si", "Si", "Si", "Si", "Si", "Si", "Si", "Si", "Si", "Si", "Si", "Si", "Si", "Si", "Si", "Si", "Si", "Si", "Si", "Si", "Si", "Si", "Si", "Si", "Si", "Si", "Ni", "Si", "Si", "Si", "Si", "Si", "Si", "Si", "Si", "Ni", "Ni", "Ni", "Ni", "Ni", "Ni", "Ni", "In", "In", "Ni", "In", "In", "In", "In", "In", "Ni", "Ni", "Ni", "Ni", "Ni", "Ni", "In", "In", "In", "In", "In", "In", "In", "In", "In", "In", "In", "In", "In", "In", "Ni", "Ni", "Ni", "Ni", "Ni", "Ni", "Ni", "In", "In", "In", "In", "In", "In", "In", "Ni", "Ni", "Ni", "Ni", "Ni", "Ni", "Ni", "In", "In", "In", "In", "In", "In", "In"], "cartesian_positions_angstrom": [[-8.211, -6.394, -16.465], [-4.432, -12.849, -16.453], [-4.488, -8.48, -16.494], [-8.177, -10.701, -16.447], [-4.384, -4.103, -16.38], [-8.274, -15.137, -16.333], [-0.64, -1.896, -16.228], [-9.583, -12.778, -15.308], [-5.7, -6.342, -15.31], [-1.884, -4.243, -15.298], [-5.682, -10.754, -15.301], [-9.351, -8.487, -15.271], [-5.806, -15.103, -15.15], [-3.16, -10.435, -14.822], [-7.054, -4.148, -14.744], [-10.999, -14.944, -14.65], [-3.152, -6.496, -14.723], [-5.715, -1.855, -14.75], [-6.942, -12.845, -14.573], [-6.801, -8.6, -14.514], [-3.068, -2.078, -14.39], [-8.362, -6.382, -13.784], [-8.471, -14.743, -13.753], [-4.256, -12.411, -13.803], [-4.533, -4.518, -13.741], [-8.527, -10.634, -13.754], [-9.565, -12.644, -13.076], [-1.836, -4.356, -13.055], [-5.637, -6.57, -13.06], [-1.957, -0.148, -12.905], [-9.447, -8.359, -12.987], [-5.718, -10.819, -12.894], [-5.859, -0.776, -12.568], [-5.812, -3.082, -12.563], [-5.74, -8.674, -11.931], [-2.008, -2.392, -11.838], [-3.726, -7.651, -11.769], [-7.582, -7.275, -11.748], [-7.705, -11.446, -11.7], [-3.647, -11.796, -11.68], [-3.754, -3.944, -11.603], [-7.699, -15.24, -11.553], [-0.109, -0.064, -11.445], [-7.776, -3.737, -11.483], [-9.606, -10.071, -11.38], [-4.011, -9.672, -10.482], [-7.58, -9.4, -10.406], [-3.807, -1.884, -10.27], [-7.72, -13.329, -10.224], [-3.769, -5.826, -10.217], [-3.86, -13.509, -10.134], [-7.666, -5.634, -10.121], [-7.825, -1.901, -10.024], [-9.629, -9.566, -9.022], [-5.774, -9.669, -8.892], [-5.75, -1.937, -8.871], [-5.703, -5.796, -8.85], [-5.811, -13.445, -8.832], [-9.61, -13.432, -8.826], [-1.906, -5.733, -8.802], [-2.028, -1.904, -8.709], [-9.616, -7.706, -7.543], [-9.619, -11.465, -7.548], [-5.749, -7.728, -7.514], [-5.748, -0.0, -7.498], [-5.736, -3.859, -7.496], [-5.777, -11.544, -7.467], [-5.806, -15.339, -7.433], [-1.945, -3.849, -7.418], [-3.866, 0.006, -6.092], [-7.716, -11.526, -6.133], [-7.691, -7.712, -6.153], [0.006, 0.004, -6.129], [-3.831, -11.524, -6.136], [-3.831, -7.703, -6.139], [-3.859, -3.849, -6.087], [-7.672, -3.846, -6.124], [-7.693, -13.462, -4.76], [-7.693, -9.616, -4.76], [-7.693, -5.77, -4.76], [-3.846, -13.462, -4.76], [-3.846, -9.616, -4.76], [-3.846, -5.77, -4.76], [-3.846, -1.923, -4.76], [-7.693, -1.923, -4.76], [-1.923, -1.923, -3.4], [-5.77, -13.462, -3.4], [-5.77, -9.616, -3.4], [-5.77, -1.923, -3.4], [-9.616, -13.462, -3.4], [-9.616, -9.616, -3.4], [-1.923, -5.77, -3.4], [-5.77, -5.77, -3.4], [-1.923, 0.0, -2.04], [-5.77, -11.539, -2.04], [-5.77, -7.693, -2.04], [-5.77, 0.0, -2.04], [-9.616, -11.539, -2.04], [-9.616, -7.693, -2.04], [-1.923, -3.846, -2.04], [-5.77, -3.846, -2.04], [-7.693, -3.846, -0.68], [0.0, 0.0, -0.68], [-3.846, -11.539, -0.68], [-3.846, -3.846, -0.68], [-3.846, 0.0, -0.68], [-7.693, -11.539, -0.68], [-7.693, -7.693, -0.68], [-3.846, -7.693, -0.68], [-7.693, -1.923, 0.68], [-3.846, -13.462, 0.68], [-3.846, -9.616, 0.68], [-3.846, -1.923, 0.68], [-7.693, -13.462, 0.68], [-7.693, -9.616, 0.68], [-7.693, -5.77, 0.68], [-3.846, -5.77, 0.68], [-5.77, -5.77, 2.04], [-5.77, -1.923, 2.04], [-9.616, -13.462, 2.04], [-1.923, -5.77, 2.04], [-1.923, -1.923, 2.04], [-5.77, -13.462, 2.04], [-5.77, -9.616, 2.04], [-9.616, -9.616, 2.04], [-5.77, -3.846, 3.4], [-5.77, 0.0, 3.4], [-9.616, -11.539, 3.4], [-1.923, -3.846, 3.4], [-1.923, 0.0, 3.4], [-5.77, -11.539, 3.4], [-5.77, -7.693, 3.4], [-9.616, -7.693, 3.4], [-3.846, -7.693, 4.76], [-3.846, -3.846, 4.76], [-3.846, 0.0, 4.76], [-7.693, -7.693, 4.76], [-7.693, -3.846, 4.76], [0.0, 0.0, 4.76], [-3.846, -11.539, 4.76], [-7.693, -11.539, 4.76], [-3.763, -5.772, 6.068], [-3.84, -1.92, 6.099], [-7.705, -13.458, 6.147], [-7.688, -5.78, 6.137], [-7.684, -1.914, 6.108], [-3.896, -13.441, 6.165], [-3.812, -9.624, 6.124], [-7.743, -9.637, 6.139], [-5.674, -5.718, 7.363], [-5.771, -9.496, 7.401], [-5.747, -1.965, 7.441], [-1.927, -1.92, 7.439], [-9.646, -13.559, 7.503], [-1.923, -5.894, 7.548], [-5.828, -13.242, 7.58], [-9.64, -9.789, 7.6], [-5.678, -7.574, 8.736], [-5.728, -3.864, 8.783], [-2.076, -3.893, 8.793], [-5.726, -0.13, 8.846], [-2.036, -7.877, 8.964], [-5.878, -11.168, 8.984], [-9.733, -11.806, 9.034], [-5.926, -14.932, 9.184], [-1.618, -1.701, 9.601], [-7.561, -6.917, 9.905], [-7.718, -4.616, 9.852], [-7.559, -0.532, 10.206], [-7.747, -10.456, 10.353], [-4.01, -8.077, 10.333], [-4.028, -12.249, 10.343], [-3.94, -4.207, 10.305], [-7.931, -14.441, 10.362], [-8.785, -8.367, 11.044], [-5.106, -10.278, 11.088], [-8.849, -12.367, 11.098], [-4.916, -14.237, 11.142], [-5.392, -0.86, 11.105], [-4.933, -6.076, 11.196], [-1.715, -3.687, 11.085], [-2.81, -1.374, 11.832], [-6.354, -3.355, 11.815], [-7.588, -5.699, 11.998], [-2.482, -6.018, 11.954], [-2.647, -10.235, 11.939], [-6.483, -12.38, 12.127], [-6.425, -8.094, 12.142], [-10.333, -14.354, 12.322], [-7.846, -1.28, 12.357], [-3.893, -3.698, 12.568], [-7.782, -10.223, 12.64], [-3.899, -8.076, 12.654], [-7.798, -14.557, 12.656], [-3.97, -12.268, 12.685], [-5.238, -5.756, 13.731], [-1.32, -3.587, 13.643], [-9.101, -8.1, 13.796], [-5.322, -14.669, 13.766], [-5.162, -1.397, 13.741], [-5.182, -10.214, 13.858], [-9.081, -12.238, 13.873], [-7.766, -5.83, 15.211], [-3.879, -3.619, 15.227], [-7.746, -1.407, 15.2], [-7.721, -10.166, 15.386], [-3.954, -7.993, 15.332], [-7.811, -14.526, 15.299], [-3.95, -12.418, 15.343], [-5.232, -5.812, 16.391], [-1.34, -3.633, 16.286], [-5.232, -1.396, 16.372], [-5.223, -10.18, 16.513], [-9.044, -7.981, 16.435], [-5.203, -14.597, 16.381], [-9.063, -12.38, 16.481], [-6.494, -7.987, 17.22], [-2.649, -5.804, 17.13], [-6.481, -3.61, 17.084], [-6.49, -12.389, 17.186], [-2.638, -10.181, 17.198], [-2.635, -1.413, 17.068], [-10.342, -14.588, 17.17], [-7.769, -5.792, 17.847], [-3.918, -3.595, 17.812], [-7.761, -1.42, 17.805], [-7.759, -10.186, 17.992], [-3.926, -8.007, 17.937], [-7.755, -14.617, 17.846], [-3.929, -12.35, 17.94], [-5.178, -5.787, 18.991], [-1.361, -3.593, 18.902], [-5.205, -1.442, 18.971], [-5.27, -10.198, 19.138], [-9.072, -7.987, 19.057], [-5.207, -14.567, 18.959], [-9.029, -12.413, 19.033]]}}, {"contact_face": "(0001)", "contact_strains_percent": [6.1, -2.4], "area_angstrom2": 103.6, "formula": "In41Ni37Si124", "electron_barrier_eV": 0.65, "hole_barrier_eV": 0.47, "interface_energy_J_per_m2": 0.56, "k_mesh": [4, 2, 1], "largest_force_eV_per_angstrom": 0.057, "relaxation_settled": true, "thickest_mixed_layer_angstrom": 1.3, "contact_atoms": 78, "contact_atoms_over_3.6_angstrom_from_the_semiconductors": 39, "structure_from_the_learned_potential": {"lattice_angstrom": [[3.846, 7.693, 0.0], [-11.539, 3.846, 0.0], [0.642, 3.473, 36.558]], "species": ["In", "In", "In", "In", "In", "In", "Ni", "Ni", "Ni", "Ni", "Ni", "Ni", "In", "In", "Si", "In", "In", "In", "Ni", "Ni", "Ni", "Ni", "Ni", "Ni", "Si", "Si", "Si", "Si", "Si", "Si", "Si", "Si", "Si", "Si", "Si", "Si", "Si", "Si", "Si", "Si", "Si", "Si", "Si", "Si", "Si", "Si", "Si", "Si", "Si", "Si", "Si", "Si", "Si", "Si", "Si", "Si", "Si", "Si", "Si", "Si", "Si", "Si", "Si", "Si", "Si", "Si", "Si", "Si", "Si", "Si", "Si", "Si", "Si", "Si", "Si", "Si", "Si", "Si", "Si", "Si", "Si", "Si", "Si", "Si", "Si", "Si", "Si", "Si", "Si", "Si", "Si", "Si", "Si", "Si", "Si", "Si", "Si", "Si", "Si", "Si", "Si", "Si", "Si", "Si", "Si", "Si", "Si", "Si", "Si", "Si", "Si", "Si", "Si", "Si", "Si", "Si", "Si", "Si", "Si", "Si", "Si", "Si", "Si", "Si", "Si", "Si", "Si", "Si", "Si", "Si", "Si", "Si", "Si", "Si", "Si", "Si", "Si", "Si", "Si", "Si", "Si", "Ni", "Si", "Si", "Si", "Si", "Si", "Si", "Ni", "Ni", "Ni", "Ni", "Ni", "Ni", "In", "In", "In", "In", "In", "In", "Ni", "Ni", "Ni", "Ni", "Ni", "Ni", "In", "In", "In", "In", "In", "In", "In", "In", "In", "In", "In", "In", "Ni", "Ni", "Ni", "Ni", "Ni", "Ni", "In", "In", "In", "In", "In", "In", "Ni", "Ni", "Ni", "Ni", "Ni", "Ni", "In", "In", "In", "In", "In", "In"], "cartesian_positions_angstrom": [[-5.541, 9.162, -13.511], [1.707, 5.258, -13.484], [-0.922, 9.066, -13.464], [-0.205, 1.605, -13.45], [-2.766, 5.37, -13.414], [-7.376, 5.482, -13.366], [-2.744, 2.793, -12.399], [-7.631, 10.676, -12.305], [-0.594, 6.514, -12.298], [-7.567, 3.103, -12.241], [-5.1, 6.702, -12.214], [-9.627, 6.4, -12.102], [-5.157, 3.988, -11.832], [1.627, 8.02, -11.813], [-9.566, 4.143, -11.72], [-3.111, 8.189, -11.532], [-0.285, 3.856, -11.39], [-7.538, 7.761, -11.279], [-5.64, 9.562, -11.02], [1.812, 5.567, -11.006], [-2.716, 4.78, -10.857], [-0.675, 8.752, -10.82], [0.201, 1.278, -10.468], [-7.842, 5.206, -10.443], [-3.105, 2.637, -10.151], [-0.175, 6.516, -10.087], [-4.313, 6.116, -10.116], [-7.712, 10.468, -10.058], [-7.7, 2.919, -9.965], [-9.615, 5.656, -9.035], [-5.693, 1.918, -8.999], [-2.035, 5.723, -8.854], [-6.194, 5.726, -8.835], [-1.365, 1.878, -8.814], [1.871, 5.814, -8.789], [-5.824, 9.652, -8.766], [-9.615, 7.627, -7.585], [-2.035, 7.722, -7.541], [-5.69, 3.82, -7.514], [-5.87, 7.665, -7.494], [-1.789, 3.819, -7.468], [-9.592, 3.887, -7.445], [1.919, 7.73, -7.443], [0.007, 0.001, -6.095], [0.079, 3.854, -6.103], [-7.634, 3.833, -6.127], [-7.753, 7.698, -6.124], [-0.065, 7.708, -6.154], [-3.774, 3.836, -6.145], [-3.916, 7.693, -6.135], [0.0, 1.923, -4.76], [0.0, 5.77, -4.76], [-7.693, 5.77, -4.76], [-7.693, 9.616, -4.76], [-3.846, 1.923, -4.76], [-3.846, 5.77, -4.76], [-3.846, 9.616, -4.76], [-5.77, 9.616, -3.4], [-9.616, 5.77, -3.4], [-5.77, 1.923, -3.4], [-5.77, 5.77, -3.4], [1.923, 5.77, -3.4], [-1.923, 1.923, -3.4], [-1.923, 5.77, -3.4], [-9.616, 3.846, -2.04], [-9.616, 7.693, -2.04], [-5.77, 3.846, -2.04], [-5.77, 7.693, -2.04], [1.923, 7.693, -2.04], [-1.923, 3.846, -2.04], [-1.923, 7.693, -2.04], [-3.846, 7.693, -0.68], [-7.693, 3.846, -0.68], [0.0, 7.693, -0.68], [-3.846, 3.846, -0.68], [-7.693, 7.693, -0.68], [0.0, 0.0, -0.68], [0.0, 3.846, -0.68], [-3.846, 9.616, 0.68], [-7.693, 5.77, 0.68], [-3.846, 1.923, 0.68], [-3.846, 5.77, 0.68], [-7.693, 9.616, 0.68], [0.0, 1.923, 0.68], [0.0, 5.77, 0.68], [-1.923, 5.77, 2.04], [-5.77, 1.923, 2.04], [1.923, 5.77, 2.04], [-1.923, 1.923, 2.04], [-5.77, 5.77, 2.04], [-5.77, 9.616, 2.04], [-9.616, 5.77, 2.04], [-1.923, 7.693, 3.4], [-5.77, 3.846, 3.4], [1.923, 7.693, 3.4], [-1.923, 3.846, 3.4], [-5.77, 7.693, 3.4], [-9.616, 3.846, 3.4], [-9.616, 7.693, 3.4], [0.0, 3.846, 4.76], [0.0, 7.693, 4.76], [-7.693, 7.693, 4.76], [0.0, 0.0, 4.76], [-3.846, 3.846, 4.76], [-3.846, 7.693, 4.76], [-7.693, 3.846, 4.76], [-0.008, 5.783, 6.136], [-3.847, 1.902, 6.105], [-7.696, 9.628, 6.135], [0.029, 1.9, 6.111], [-3.866, 5.783, 6.128], [-3.847, 9.622, 6.117], [-7.7, 5.771, 6.144], [-1.906, 1.807, 7.422], [-5.766, 1.928, 7.468], [-1.948, 5.782, 7.49], [-5.76, 9.667, 7.492], [1.917, 5.765, 7.511], [-5.779, 5.806, 7.522], [-9.621, 5.757, 7.531], [-1.906, 3.739, 8.673], [-5.692, 3.84, 8.836], [-5.893, 7.771, 8.86], [1.836, 3.848, 8.874], [-1.989, 7.729, 8.878], [1.97, 7.66, 8.926], [-9.526, 3.852, 8.941], [-3.708, 3.734, 10.112], [-0.141, 3.813, 10.172], [-0.037, 7.68, 10.223], [-3.996, 7.838, 10.243], [-7.834, 7.778, 10.269], [-7.52, 3.908, 10.275], [-11.447, 3.824, 10.329], [-3.138, 5.736, 11.22], [-0.67, 5.787, 11.469], [-7.195, 5.906, 11.549], [-3.738, 1.892, 11.615], [0.093, 1.964, 11.64], [-3.818, 9.722, 11.738], [-7.954, 9.642, 11.773], [-4.987, 6.744, 12.053], [-6.051, 8.721, 12.883], [-1.913, 8.859, 12.899], [-1.784, 1.188, 12.892], [0.894, 4.911, 13.001], [-8.884, 5.158, 13.02], [-4.249, 4.909, 13.17], [-2.202, 6.441, 13.265], [2.322, 6.556, 13.602], [-4.799, 10.495, 13.672], [0.803, 2.663, 13.683], [-4.01, 2.599, 13.766], [-6.528, 6.288, 13.808], [-1.66, 3.767, 14.443], [-6.308, 3.658, 14.563], [-10.824, 3.716, 14.574], [0.118, 7.431, 14.586], [-4.188, 7.492, 14.675], [-8.582, 7.638, 14.67], [-1.52, 1.164, 15.132], [-6.387, 8.816, 15.181], [-2.0, 8.767, 15.178], [-8.524, 4.984, 15.231], [0.584, 4.9, 15.236], [-3.973, 4.878, 15.348], [-1.869, 6.184, 16.363], [0.687, 2.407, 16.36], [-4.441, 10.112, 16.381], [2.594, 6.276, 16.371], [-3.761, 2.376, 16.393], [-6.33, 6.223, 16.434], [-4.09, 4.943, 17.951], [-2.176, 8.802, 17.875], [-6.658, 8.831, 17.896], [0.398, 4.956, 17.897], [-8.595, 4.986, 17.899], [-1.518, 1.144, 17.878], [-6.471, 6.27, 19.057], [-4.53, 10.109, 19.032], [2.532, 6.28, 18.984], [-1.971, 6.26, 19.013], [0.586, 2.423, 19.0], [-3.899, 2.403, 19.018], [-4.289, 7.528, 19.76], [-6.203, 3.686, 19.776], [-10.669, 3.699, 19.744], [0.218, 7.527, 19.708], [-8.763, 7.539, 19.734], [-1.716, 3.687, 19.757], [-4.037, 4.952, 20.512], [-2.102, 8.808, 20.463], [-6.583, 8.829, 20.502], [0.492, 4.978, 20.465], [-8.491, 4.956, 20.47], [-1.432, 1.087, 20.47], [-6.436, 6.299, 21.665], [-4.431, 10.06, 21.632], [2.626, 6.237, 21.574], [-1.902, 6.267, 21.573], [0.633, 2.472, 21.577], [-3.778, 2.327, 21.584]]}, "structure_relaxed_in_r2scan": {"lattice_angstrom": [[3.846, 7.693, 0.0], [-11.539, 3.846, 0.0], [0.639, 3.45, 36.573]], "species": ["In", "In", "In", "In", "In", "In", "Ni", "Ni", "Ni", "Ni", "Ni", "Ni", "In", "In", "Si", "In", "In", "In", "Ni", "Ni", "Ni", "Ni", "Ni", "Ni", "Si", "Si", "Si", "Si", "Si", "Si", "Si", "Si", "Si", "Si", "Si", "Si", "Si", "Si", "Si", "Si", "Si", "Si", "Si", "Si", "Si", "Si", "Si", "Si", "Si", "Si", "Si", "Si", "Si", "Si", "Si", "Si", "Si", "Si", "Si", "Si", "Si", "Si", "Si", "Si", "Si", "Si", "Si", "Si", "Si", "Si", "Si", "Si", "Si", "Si", "Si", "Si", "Si", "Si", "Si", "Si", "Si", "Si", "Si", "Si", "Si", "Si", "Si", "Si", "Si", "Si", "Si", "Si", "Si", "Si", "Si", "Si", "Si", "Si", "Si", "Si", "Si", "Si", "Si", "Si", "Si", "Si", "Si", "Si", "Si", "Si", "Si", "Si", "Si", "Si", "Si", "Si", "Si", "Si", "Si", "Si", "Si", "Si", "Si", "Si", "Si", "Si", "Si", "Si", "Si", "Si", "Si", "Si", "Si", "Si", "Si", "Si", "Si", "Si", "Si", "Si", "Si", "Ni", "Si", "Si", "Si", "Si", "Si", "Si", "Ni", "Ni", "Ni", "Ni", "Ni", "Ni", "In", "In", "In", "In", "In", "In", "Ni", "Ni", "Ni", "Ni", "Ni", "Ni", "In", "In", "In", "In", "In", "In", "In", "In", "In", "In", "In", "In", "Ni", "Ni", "Ni", "Ni", "Ni", "Ni", "In", "In", "In", "In", "In", "In", "Ni", "Ni", "Ni", "Ni", "Ni", "Ni", "In", "In", "In", "In", "In", "In"], "cartesian_positions_angstrom": [[-5.534, 9.161, -13.504], [1.697, 5.264, -13.464], [-0.902, 9.074, -13.474], [-0.212, 1.616, -13.443], [-2.77, 5.373, -13.399], [-7.384, 5.478, -13.372], [-2.721, 2.802, -12.407], [-7.63, 10.682, -12.3], [-0.61, 6.585, -12.318], [-7.576, 3.122, -12.242], [-5.089, 6.647, -12.233], [-9.628, 6.41, -12.111], [-5.161, 3.967, -11.776], [1.626, 8.041, -11.791], [-9.57, 4.157, -11.755], [-3.148, 8.209, -11.537], [-0.303, 3.862, -11.355], [-7.544, 7.778, -11.279], [-5.638, 9.594, -11.008], [1.787, 5.595, -10.984], [-2.743, 4.755, -10.828], [-0.717, 8.762, -10.818], [0.222, 1.248, -10.458], [-7.808, 5.2, -10.438], [-3.109, 2.619, -10.16], [-0.203, 6.521, -10.101], [-4.296, 6.157, -10.102], [-7.73, 10.449, -10.058], [-7.7, 2.918, -9.959], [-9.597, 5.653, -9.052], [-5.723, 1.91, -8.981], [-2.024, 5.714, -8.845], [-6.178, 5.73, -8.835], [-1.38, 1.869, -8.815], [1.849, 5.807, -8.772], [-5.858, 9.647, -8.755], [-9.612, 7.612, -7.59], [-2.041, 7.711, -7.528], [-5.679, 3.82, -7.511], [-5.88, 7.657, -7.483], [-1.776, 3.804, -7.458], [-9.589, 3.894, -7.441], [1.911, 7.733, -7.438], [0.003, -0.004, -6.094], [0.087, 3.853, -6.097], [-7.63, 3.833, -6.126], [-7.756, 7.698, -6.116], [-0.07, 7.704, -6.146], [-3.767, 3.839, -6.139], [-3.922, 7.69, -6.129], [0.0, 1.923, -4.76], [0.0, 5.77, -4.76], [-7.693, 5.77, -4.76], [-7.693, 9.616, -4.76], [-3.846, 1.923, -4.76], [-3.846, 5.77, -4.76], [-3.846, 9.616, -4.76], [-5.77, 9.616, -3.4], [-9.616, 5.77, -3.4], [-5.77, 1.923, -3.4], [-5.77, 5.77, -3.4], [1.923, 5.77, -3.4], [-1.923, 1.923, -3.4], [-1.923, 5.77, -3.4], [-9.616, 3.846, -2.04], [-9.616, 7.693, -2.04], [-5.77, 3.846, -2.04], [-5.77, 7.693, -2.04], [1.923, 7.693, -2.04], [-1.923, 3.846, -2.04], [-1.923, 7.693, -2.04], [-3.846, 7.693, -0.68], [-7.693, 3.846, -0.68], [0.0, 7.693, -0.68], [-3.846, 3.846, -0.68], [-7.693, 7.693, -0.68], [0.0, 0.0, -0.68], [0.0, 3.846, -0.68], [-3.846, 9.616, 0.68], [-7.693, 5.77, 0.68], [-3.846, 1.923, 0.68], [-3.846, 5.77, 0.68], [-7.693, 9.616, 0.68], [0.0, 1.923, 0.68], [0.0, 5.77, 0.68], [-1.923, 5.77, 2.04], [-5.77, 1.923, 2.04], [1.923, 5.77, 2.04], [-1.923, 1.923, 2.04], [-5.77, 5.77, 2.04], [-5.77, 9.616, 2.04], [-9.616, 5.77, 2.04], [-1.923, 7.693, 3.4], [-5.77, 3.846, 3.4], [1.923, 7.693, 3.4], [-1.923, 3.846, 3.4], [-5.77, 7.693, 3.4], [-9.616, 3.846, 3.4], [-9.616, 7.693, 3.4], [0.0, 3.846, 4.76], [0.0, 7.693, 4.76], [-7.693, 7.693, 4.76], [0.0, 0.0, 4.76], [-3.846, 3.846, 4.76], [-3.846, 7.693, 4.76], [-7.693, 3.846, 4.76], [0.001, 5.787, 6.136], [-3.848, 1.9, 6.098], [-7.691, 9.628, 6.136], [0.027, 1.898, 6.105], [-3.865, 5.787, 6.13], [-3.847, 9.62, 6.116], [-7.703, 5.772, 6.143], [-1.909, 1.8, 7.41], [-5.76, 1.925, 7.458], [-1.94, 5.789, 7.484], [-5.755, 9.664, 7.494], [1.924, 5.768, 7.514], [-5.781, 5.813, 7.517], [-9.629, 5.757, 7.522], [-1.918, 3.737, 8.644], [-5.7, 3.843, 8.816], [-5.89, 7.771, 8.866], [1.827, 3.844, 8.862], [-1.974, 7.735, 8.872], [1.984, 7.667, 8.922], [-9.519, 3.858, 8.929], [-3.715, 3.736, 10.082], [-0.165, 3.82, 10.139], [-0.017, 7.676, 10.224], [-3.973, 7.843, 10.233], [-7.85, 7.787, 10.256], [-7.515, 3.907, 10.265], [-11.428, 3.835, 10.323], [-3.155, 5.732, 11.199], [-0.658, 5.78, 11.454], [-7.218, 5.908, 11.534], [-3.742, 1.902, 11.603], [0.056, 1.982, 11.623], [-3.795, 9.735, 11.739], [-7.912, 9.65, 11.758], [-5.01, 6.751, 12.03], [-6.038, 8.725, 12.895], [-1.893, 8.865, 12.876], [-1.784, 1.186, 12.896], [0.848, 4.919, 13.034], [-8.86, 5.141, 13.031], [-4.209, 4.932, 13.171], [-2.202, 6.491, 13.204], [2.328, 6.544, 13.583], [-4.79, 10.497, 13.675], [0.808, 2.665, 13.659], [-3.987, 2.614, 13.753], [-6.529, 6.307, 13.774], [-1.651, 3.782, 14.43], [-6.297, 3.671, 14.521], [-10.831, 3.727, 14.551], [0.121, 7.432, 14.581], [-4.182, 7.502, 14.661], [-8.583, 7.647, 14.628], [-1.53, 1.154, 15.144], [-6.394, 8.822, 15.194], [-1.996, 8.775, 15.164], [-8.523, 4.97, 15.243], [0.587, 4.902, 15.266], [-3.983, 4.89, 15.348], [-1.856, 6.19, 16.364], [0.698, 2.41, 16.353], [-4.449, 10.127, 16.376], [2.61, 6.278, 16.368], [-3.766, 2.377, 16.388], [-6.333, 6.234, 16.422], [-4.104, 4.94, 17.943], [-2.194, 8.796, 17.866], [-6.659, 8.819, 17.892], [0.4, 4.945, 17.9], [-8.595, 4.983, 17.901], [-1.526, 1.136, 17.877], [-6.478, 6.263, 19.07], [-4.538, 10.108, 19.045], [2.523, 6.274, 18.994], [-1.983, 6.249, 19.028], [0.566, 2.415, 19.013], [-3.925, 2.404, 19.026], [-4.294, 7.527, 19.764], [-6.209, 3.679, 19.792], [-10.675, 3.693, 19.75], [0.214, 7.521, 19.71], [-8.767, 7.53, 19.737], [-1.725, 3.679, 19.771], [-4.048, 4.95, 20.51], [-2.095, 8.794, 20.457], [-6.587, 8.824, 20.495], [0.487, 4.968, 20.463], [-8.493, 4.939, 20.476], [-1.423, 1.069, 20.483], [-6.438, 6.292, 21.678], [-4.425, 10.039, 21.651], [2.619, 6.223, 21.588], [-1.908, 6.276, 21.589], [0.632, 2.47, 21.595], [-3.782, 2.304, 21.594]]}}, {"contact_face": "(0001)", "contact_strains_percent": [5.2, 1.3], "area_angstrom2": 88.8, "formula": "In35Ni31Si101", "electron_barrier_eV": 0.57, "hole_barrier_eV": 0.55, "interface_energy_J_per_m2": 0.64, "depth_of_the_deepest_atom_whose_bonding_differs_from_the_bulks_angstrom": 5.5, "k_mesh": [4, 2, 1], "largest_force_eV_per_angstrom": 0.086, "relaxation_settled": true, "thickest_mixed_layer_angstrom": 1.6, "contact_atoms": 66, "contact_atoms_over_3.6_angstrom_from_the_semiconductors": 35, "structure_from_the_learned_potential": {"lattice_angstrom": [[-7.693, 0.0, 0.0], [-3.846, -11.539, 0.0], [-4.598, -5.103, 35.26]], "species": ["In", "In", "In", "In", "In", "Ni", "Ni", "Ni", "Ni", "Ni", "In", "In", "In", "In", "In", "Ni", "Ni", "Ni", "Ni", "Si", "Si", "Si", "Si", "Si", "Si", "Si", "Si", "Si", "Si", "Si", "Si", "Ni", "Si", "Si", "Si", "Si", "Si", "Si", "Si", "Si", "Si", "Si", "Si", "Si", "Si", "Si", "Si", "Si", "Si", "Si", "Si", "Si", "Si", "Si", "Si", "Si", "Si", "Si", "Si", "Si", "Si", "Si", "Si", "Si", "Si", "Si", "Si", "Si", "Si", "Si", "Si", "Si", "Si", "Si", "Si", "Si", "Si", "Si", "Si", "Si", "Si", "Si", "Si", "Si", "Si", "Si", "Si", "Si", "Si", "Si", "Si", "Si", "Si", "Si", "Si", "Si", "Si", "Si", "Si", "Si", "Si", "Si", "Si", "Si", "Si", "Si", "Si", "Si", "Si", "Si", "Si", "Si", "Ni", "Si", "Si", "Si", "Si", "Si", "Si", "Si", "Si", "Si", "Ni", "Ni", "Ni", "Ni", "Ni", "In", "In", "In", "In", "In", "Ni", "Ni", "Ni", "Ni", "Ni", "In", "In", "In", "In", "In", "In", "In", "In", "In", "In", "Ni", "Ni", "Ni", "Ni", "Ni", "In", "In", "In", "In", "In", "Ni", "Ni", "Ni", "Ni", "Ni", "In", "In", "In", "In", "In"], "cartesian_positions_angstrom": [[-10.221, -10.704, -13.752], [-2.346, -5.893, -13.715], [-2.327, -1.77, -13.727], [-6.369, -8.49, -13.73], [-6.237, -3.831, -13.534], [-7.548, -6.129, -12.601], [-7.534, -1.548, -12.563], [-7.733, -10.588, -12.384], [-3.902, -8.59, -12.373], [-3.634, -3.824, -12.106], [-5.199, -10.871, -12.105], [-4.948, -1.407, -12.088], [-9.057, -8.332, -12.099], [-4.967, -6.233, -12.051], [-8.508, -3.84, -11.601], [-2.206, -6.032, -11.17], [-2.164, -1.658, -11.173], [-10.36, -10.879, -11.158], [-6.539, -8.252, -11.112], [-7.614, -6.298, -10.366], [-7.581, -1.302, -10.324], [-7.777, -9.965, -10.228], [-3.934, -9.238, -10.221], [-3.81, -2.637, -9.961], [-3.798, -4.967, -9.958], [-9.683, -9.712, -8.894], [-5.838, -9.509, -8.894], [-9.554, -5.884, -8.887], [-1.83, -1.759, -8.887], [-5.805, -1.96, -8.86], [-5.713, -5.756, -8.832], [-7.672, -4.574, -8.846], [-1.834, -3.773, -7.591], [-9.627, -7.762, -7.494], [-5.797, -11.444, -7.485], [-5.789, -0.039, -7.474], [-5.766, -7.664, -7.459], [-5.808, -3.823, -7.433], [-7.704, -7.688, -6.125], [-7.704, -3.853, -6.091], [-3.841, -7.706, -6.115], [-3.793, -3.847, -6.166], [-3.863, 0.01, -6.12], [-0.022, -0.0, -6.123], [-7.693, -5.77, -4.76], [-7.693, -1.923, -4.76], [-3.846, -5.77, -4.76], [-3.846, -1.923, -4.76], [-7.693, -9.616, -4.76], [-3.846, -9.616, -4.76], [-5.77, -9.616, -3.4], [-5.77, -5.77, -3.4], [-9.616, -9.616, -3.4], [-1.923, -5.77, -3.4], [-1.923, -1.923, -3.4], [-5.77, -1.923, -3.4], [-5.77, -7.693, -2.04], [-5.77, -3.846, -2.04], [-9.616, -7.693, -2.04], [-1.923, -3.846, -2.04], [-1.923, 0.0, -2.04], [-5.77, 0.0, -2.04], [0.0, 0.0, -0.68], [-3.846, -7.693, -0.68], [-3.846, 0.0, -0.68], [-7.693, -7.693, -0.68], [-7.693, -3.846, -0.68], [-3.846, -3.846, -0.68], [-3.846, -9.616, 0.68], [-3.846, -5.77, 0.68], [-7.693, -9.616, 0.68], [-7.693, -5.77, 0.68], [-7.693, -1.923, 0.68], [-3.846, -1.923, 0.68], [-5.77, -1.923, 2.04], [-9.616, -9.616, 2.04], [-1.923, -1.923, 2.04], [-5.77, -9.616, 2.04], [-5.77, -5.77, 2.04], [-1.923, -5.77, 2.04], [-5.77, 0.0, 3.4], [-9.616, -7.693, 3.4], [-1.923, 0.0, 3.4], [-5.77, -7.693, 3.4], [-5.77, -3.846, 3.4], [-1.923, -3.846, 3.4], [-3.846, -3.846, 4.76], [-3.846, 0.0, 4.76], [-7.693, -3.846, 4.76], [0.0, 0.0, 4.76], [-3.846, -7.693, 4.76], [-7.693, -7.693, 4.76], [-3.851, -1.923, 6.11], [-7.703, -9.609, 6.134], [-7.66, -1.929, 6.042], [-3.86, -9.622, 6.137], [-3.861, -5.774, 6.173], [-7.686, -5.76, 6.156], [-1.858, -1.955, 7.359], [-5.809, -1.917, 7.441], [-5.788, -9.683, 7.505], [-9.627, -9.566, 7.509], [-5.784, -5.834, 7.561], [-1.908, -5.705, 7.556], [-5.782, -3.831, 8.821], [-1.911, -0.137, 8.791], [-9.662, -11.526, 8.817], [-5.868, -7.816, 8.918], [-9.75, -7.627, 8.92], [-1.974, -3.707, 8.909], [-3.912, -0.65, 10.013], [-3.963, -3.169, 10.154], [-8.935, -5.696, 10.064], [-7.67, -3.745, 10.225], [-3.877, -11.502, 10.232], [-7.834, -7.966, 10.301], [-3.984, -7.527, 10.33], [-3.05, -4.973, 11.404], [-10.825, -9.419, 11.487], [-7.012, -6.077, 11.484], [-6.977, -1.847, 11.495], [-6.987, -10.813, 11.688], [-4.596, -1.837, 12.009], [-4.724, -6.339, 12.174], [-8.462, -9.131, 12.219], [-8.508, -4.529, 12.311], [-4.68, -11.048, 12.345], [-1.927, -2.059, 12.942], [-5.698, -8.73, 13.083], [-9.539, -6.82, 13.208], [-5.691, -4.124, 13.144], [-9.537, -11.306, 13.287], [-3.111, -4.432, 13.647], [-3.118, -9.063, 13.736], [-7.035, -1.96, 13.729], [-6.954, -6.501, 13.725], [-6.958, -11.314, 13.832], [-4.34, -2.025, 14.877], [-4.418, -6.592, 14.871], [-8.202, -8.972, 14.912], [-8.292, -4.303, 14.902], [-4.458, -11.265, 14.933], [-3.184, -8.932, 16.396], [-7.01, -6.603, 16.399], [-3.184, -4.312, 16.386], [-7.006, -2.032, 16.39], [-7.009, -11.27, 16.458], [-8.297, -8.928, 17.495], [-4.466, -6.623, 17.493], [-8.315, -4.313, 17.542], [-4.462, -2.033, 17.535], [-4.468, -11.241, 17.528], [-9.579, -11.242, 18.185], [-5.729, -8.93, 18.239], [-9.575, -6.629, 18.179], [-5.73, -4.324, 18.284], [-1.879, -2.014, 18.292], [-3.13, -8.93, 18.98], [-7.007, -6.643, 18.969], [-3.14, -4.322, 18.939], [-6.985, -2.013, 18.942], [-7.015, -11.221, 18.998], [-8.379, -8.934, 20.063], [-4.363, -6.674, 20.044], [-8.303, -4.432, 20.127], [-4.468, -1.893, 20.124], [-4.368, -11.2, 20.051]]}, "structure_relaxed_in_r2scan": {"lattice_angstrom": [[-7.693, 0.0, 0.0], [-3.846, -11.539, 0.0], [-4.588, -5.121, 35.284]], "species": ["In", "In", "In", "In", "In", "Ni", "Ni", "Ni", "Ni", "Ni", "In", "In", "In", "In", "In", "Ni", "Ni", "Ni", "Ni", "Si", "Si", "Si", "Si", "Si", "Si", "Si", "Si", "Si", "Si", "Si", "Si", "Ni", "Si", "Si", "Si", "Si", "Si", "Si", "Si", "Si", "Si", "Si", "Si", "Si", "Si", "Si", "Si", "Si", "Si", "Si", "Si", "Si", "Si", "Si", "Si", "Si", "Si", "Si", "Si", "Si", "Si", "Si", "Si", "Si", "Si", "Si", "Si", "Si", "Si", "Si", "Si", "Si", "Si", "Si", "Si", "Si", "Si", "Si", "Si", "Si", "Si", "Si", "Si", "Si", "Si", "Si", "Si", "Si", "Si", "Si", "Si", "Si", "Si", "Si", "Si", "Si", "Si", "Si", "Si", "Si", "Si", "Si", "Si", "Si", "Si", "Si", "Si", "Si", "Si", "Si", "Si", "Si", "Ni", "Si", "Si", "Si", "Si", "Si", "Si", "Si", "Si", "Si", "Ni", "Ni", "Ni", "Ni", "Ni", "In", "In", "In", "In", "In", "Ni", "Ni", "Ni", "Ni", "Ni", "In", "In", "In", "In", "In", "In", "In", "In", "In", "In", "Ni", "Ni", "Ni", "Ni", "Ni", "In", "In", "In", "In", "In", "Ni", "Ni", "Ni", "Ni", "Ni", "In", "In", "In", "In", "In"], "cartesian_positions_angstrom": [[-10.244, -10.676, -13.763], [-2.304, -5.831, -13.734], [-2.279, -1.831, -13.723], [-6.395, -8.488, -13.753], [-6.209, -3.825, -13.54], [-7.531, -6.081, -12.628], [-7.512, -1.571, -12.588], [-7.779, -10.528, -12.406], [-3.944, -8.625, -12.398], [-3.627, -3.802, -12.116], [-5.248, -10.898, -12.079], [-4.933, -1.366, -12.05], [-9.099, -8.287, -12.076], [-4.948, -6.249, -12.022], [-8.415, -3.846, -11.55], [-2.175, -5.973, -11.2], [-2.082, -1.726, -11.162], [-10.381, -10.87, -11.176], [-6.57, -8.245, -11.165], [-7.612, -6.325, -10.356], [-7.573, -1.256, -10.327], [-7.793, -9.929, -10.224], [-3.967, -9.242, -10.226], [-3.798, -2.621, -9.952], [-3.789, -4.947, -9.948], [-9.711, -9.695, -8.893], [-5.861, -9.545, -8.879], [-9.578, -5.902, -8.906], [-1.816, -1.762, -8.878], [-5.812, -1.936, -8.868], [-5.706, -5.791, -8.867], [-7.682, -4.691, -8.724], [-1.837, -3.771, -7.596], [-9.645, -7.76, -7.491], [-5.798, -11.458, -7.47], [-5.78, -0.029, -7.474], [-5.76, -7.675, -7.466], [-5.795, -3.827, -7.463], [-7.706, -7.685, -6.131], [-7.698, -3.856, -6.101], [-3.848, -7.711, -6.106], [-3.788, -3.85, -6.175], [-3.863, 0.015, -6.112], [-0.016, -0.004, -6.12], [-7.693, -5.77, -4.76], [-7.693, -1.923, -4.76], [-3.846, -5.77, -4.76], [-3.846, -1.923, -4.76], [-7.693, -9.616, -4.76], [-3.846, -9.616, -4.76], [-5.77, -9.616, -3.4], [-5.77, -5.77, -3.4], [-9.616, -9.616, -3.4], [-1.923, -5.77, -3.4], [-1.923, -1.923, -3.4], [-5.77, -1.923, -3.4], [-5.77, -7.693, -2.04], [-5.77, -3.846, -2.04], [-9.616, -7.693, -2.04], [-1.923, -3.846, -2.04], [-1.923, 0.0, -2.04], [-5.77, 0.0, -2.04], [0.0, 0.0, -0.68], [-3.846, -7.693, -0.68], [-3.846, 0.0, -0.68], [-7.693, -7.693, -0.68], [-7.693, -3.846, -0.68], [-3.846, -3.846, -0.68], [-3.846, -9.616, 0.68], [-3.846, -5.77, 0.68], [-7.693, -9.616, 0.68], [-7.693, -5.77, 0.68], [-7.693, -1.923, 0.68], [-3.846, -1.923, 0.68], [-5.77, -1.923, 2.04], [-9.616, -9.616, 2.04], [-1.923, -1.923, 2.04], [-5.77, -9.616, 2.04], [-5.77, -5.77, 2.04], [-1.923, -5.77, 2.04], [-5.77, 0.0, 3.4], [-9.616, -7.693, 3.4], [-1.923, 0.0, 3.4], [-5.77, -7.693, 3.4], [-5.77, -3.846, 3.4], [-1.923, -3.846, 3.4], [-3.846, -3.846, 4.76], [-3.846, 0.0, 4.76], [-7.693, -3.846, 4.76], [0.0, 0.0, 4.76], [-3.846, -7.693, 4.76], [-7.693, -7.693, 4.76], [-3.864, -1.922, 6.114], [-7.711, -9.61, 6.132], [-7.648, -1.927, 6.035], [-3.858, -9.625, 6.133], [-3.862, -5.774, 6.17], [-7.697, -5.758, 6.161], [-1.852, -1.941, 7.324], [-5.818, -1.926, 7.462], [-5.791, -9.674, 7.491], [-9.636, -9.555, 7.512], [-5.786, -5.842, 7.561], [-1.924, -5.695, 7.553], [-5.78, -3.853, 8.848], [-1.913, -0.132, 8.756], [-9.678, -11.514, 8.822], [-5.872, -7.829, 8.924], [-9.75, -7.613, 8.912], [-1.948, -3.676, 8.865], [-3.901, -0.603, 9.986], [-3.919, -3.179, 10.143], [-8.998, -5.713, 10.148], [-7.692, -3.756, 10.233], [-3.902, -11.501, 10.235], [-7.827, -7.926, 10.316], [-3.985, -7.539, 10.344], [-3.061, -4.904, 11.493], [-10.826, -9.442, 11.478], [-6.972, -6.047, 11.491], [-6.972, -1.859, 11.466], [-7.026, -10.846, 11.726], [-4.605, -1.773, 11.93], [-4.707, -6.335, 12.192], [-8.5, -9.129, 12.189], [-8.496, -4.506, 12.326], [-4.728, -11.023, 12.338], [-1.927, -2.087, 12.924], [-5.712, -8.706, 13.026], [-9.516, -6.83, 13.15], [-5.659, -4.128, 13.162], [-9.541, -11.292, 13.291], [-3.072, -4.476, 13.745], [-3.122, -9.053, 13.738], [-6.989, -1.97, 13.712], [-6.935, -6.493, 13.747], [-6.953, -11.407, 13.849], [-4.341, -2.036, 14.879], [-4.393, -6.598, 14.871], [-8.186, -8.961, 14.886], [-8.27, -4.325, 14.915], [-4.448, -11.264, 14.917], [-3.173, -8.93, 16.367], [-6.989, -6.611, 16.4], [-3.173, -4.311, 16.395], [-7.003, -2.038, 16.372], [-7.002, -11.266, 16.447], [-8.292, -8.915, 17.488], [-4.473, -6.629, 17.521], [-8.301, -4.275, 17.577], [-4.453, -2.041, 17.565], [-4.461, -11.232, 17.537], [-9.569, -11.245, 18.172], [-5.721, -8.935, 18.247], [-9.556, -6.624, 18.172], [-5.718, -4.321, 18.314], [-1.878, -2.016, 18.318], [-3.111, -8.936, 18.941], [-6.993, -6.654, 18.986], [-3.122, -4.352, 18.939], [-6.97, -2.009, 18.922], [-7.016, -11.22, 18.998], [-8.392, -8.936, 20.06], [-4.324, -6.67, 20.066], [-8.298, -4.475, 20.172], [-4.473, -1.864, 20.167], [-4.336, -11.199, 20.063]]}}], "notes_on_the_results": {"notes": ["the chemical potentials given are in the middle of the range that the two crystals allow; the search could add or remove atoms at those, as if from a reservoir, and the interface energy includes what that gained; had the two crystals been their only source, with pure elements left over, the same cells would give about 0.8 J/m², or less if those elements reacted in turn", "in 2 of its 3 cells the two crystals have mixed, so the interface isn't abrupt: the barrier there is that of the mixed layer found, and not of the contact's own crystal and face, and the interface energy includes the heat of that reaction, as far as this thin cell and short search let it go"]}, "run_times": ["structure search with the learned potential PET-MAD, 6 runs (167 to 237 atoms): 879 to 1,426 s each on 16 vCPUs (AMD EPYC).", "r²SCAN relaxation in our DFT code, 3 runs (167 to 237 atoms): 181 to 436 s each on 16 vCPUs (AMD EPYC, Intel Xeon).", "r²SCAN single point in our DFT code (237 atoms): 440 s on 60 vCPUs (AMD EPYC).", "r²SCAN single point in our DFT code, 2 runs (167 to 202 atoms): 116 to 178 s each on 16 vCPUs (AMD EPYC)."]}